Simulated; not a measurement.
{"title": "On bare rutile SnO₂(110), one Sn atom takes 1 SCH₃", "sort": "removal by an acid", "process": "A model of a step in thermal atomic layer etching. Materials and reagents are varied systematically, so this pair needn't be a known or workable etch.", "surface": "bare rutile SnO₂(110). The reacting atom is one of the top Sn atoms, chosen for its low coordination. It starts with 5 O as neighbours.", "notation": "Each energy is that of its equation's right side less the left, so it's negative where energy is released. What isn't in square brackets is a gas.", "series": [{"series": "On oxides, a metal atom takes 1 SCH₃", "what_changes": "the surface", "here": "bare rutile SnO₂(110)"}, {"series": "On the (110) face of a rutile dioxide, a metal atom takes 1 SCH₃", "what_changes": "the compound", "here": "SnO₂"}, {"series": "On bare rutile SnO₂(110), one Sn atom takes 1 of an anionic ligand", "what_changes": "the ligand", "here": "SCH₃"}, {"series": "On bare rutile SnO₂(110), one Sn atom takes one SCH₃ after another", "what_changes": "their number", "here": 1}], "method": {"slab": "The slab was cut from the bulk crystal, with 4 trilayers, of which the lowest 2 are held. Its back is bare and relaxed. For this record DFT relaxed all but the 72 held atoms of the slab's 144 (Sn₄₈O₉₆), in a periodic cell of 11.71 by 11.71 Å at 70° (1.29 nm²) that is 32.5 Å high.", "dft": "Plane-wave PAW DFT in our DFT code, with a cutoff of 570 eV (around which the plane waves fade out), the Γ point alone, Gaussian smearing of 0.02 eV and a dipole correction. Each gas is one molecule in a box, at the same cutoff. Structures were converged on r²SCAN+rVV10's own forces, to 0.03 eV/Å unless a doubt says otherwise, by our optimiser, in which a learned potential only chooses the next point. Each energy is then a single point with a search for lower electronic states, magnetic ones included. The values in HSE06-D3(BJ), rev-vdW-DF2, RPBE and ωB97M-V are such single points on r²SCAN+rVV10's structures, and not those methods' own minima or saddles. RPBE has no dispersion term, so can put a state that dispersion binds, as it does a large adsorbed molecule, far too high.", "search": "Each changed surface was searched with the potential PET-MAD-S 1.6, learned from r²SCAN without spin, with D3(BJ) added, in 432 relaxations from random starts, short hot dynamics, ligands placed anew, hops of anions and hops of protons. Only forms in which every ligand is whole and bonded to the reacting atom, and no other metal atom has moved by over 1.6 Å, were counted. Those counts include a deeper search, from new starts and with more moves of anions, for the surface with 1 SCH₃ on its Sn atom and 1 H on its O atoms. Molecules' shapes and spins were searched with the learned potential OrbMol-v2. DFT relaxed the lowest one or few of each, and its own lowest is given. A lower form may exist."}, "known_errors": ["This sort missed our check against whether acetylacetone etches oxide powders continuously, a little or not at all, which tests only an order. Over 9 cases, the energy of an atom's whole removal from one flat face in r²SCAN+rVV10 put 7 of 20 like pairs (35%) in the measured order, where the mark was 75% and chance gives 50%. So these energies alone don't tell which oxides an acid etches. No other acid was tested. Split afterwards, 4 of 6 pairs of one valence were right, but only 3 of the other 14. The likely reason is that these energies lack the entropy of the gas that is used up, and so favour a metal that takes more ligands.", "A search with twice the effort and another seed led DFT to a form of one of the changed surfaces over 0.1 eV lower in 11 of 46 repeated cases (by up to 1.33 eV). Those repeats were made without any deeper search. On halides, slabs with 1.5 to 2.1 times the atoms changed 12 cases' energies by 0.076 eV on average (2.1% of their mean size), and by at most 0.22. VASP, on the same structures and where it found the same total moments, changed 26 cases' energies by 0.035 eV on average (1.3% of their mean size), and by at most 0.18. A finer k-mesh changed 24 cases' energies by 0.007 eV on average (0.2% of their mean size), and by at most 0.08.", "With two or more ligands on the atom, one search alone can miss a far lower form. ", "Molecules and crystals passed our check of the changes between like cases, against measured or tabulated enthalpies, which include the vibrations that these energies lack. r²SCAN+rVV10's mean errors, with their shares of the enthalpies' mean size, were 0.17 eV (5%) for 19 sublimations of halides, 0.10 eV (9%) for 13 gaseous dimers and adducts, 0.31 eV (33%) for 9 gas reactions that each exchange two to four F for Cl (half of it from InF₃ alone) and 0.33 eV (35%) for 4 reactions that form gaseous acetylacetonates. In the first two groups its values mostly lie above the enthalpies. On r²SCAN+rVV10's structures the four shares were 4, 8, 50 and 52% in HSE06-D3(BJ); 11, 10, 39 and 46% in rev-vdW-DF2; 43, 42, 41 and 53% in RPBE; 4, 5, 35 and 24% in ωB97M-V.", "Energies are electronic ones, extrapolated to no smearing, with no zero-point, thermal or entropy terms and no spin–orbit coupling. They hold for this slab and coverage, and the slab's size wasn't varied for this case.", "These are differences between minima. No barrier was calculated, nor any decomposition of the ligands, and each gas is the one written molecule, though some would condense or form larger ones."], "doubts": ["Binding on this face changes with the number of layers. On the bare slab, split water is bound about 0.1 eV (6%) more weakly than with five or six."], "values": [{"quantity": "energy to take up the last ligand from its acid", "definition": "[the starting surface] + CH₃SH → [the surface with 1 SCH₃ on its Sn atom and 1 H on its O atoms]", "eV": {"r²SCAN+rVV10": -2.3, "HSE06-D3(BJ)": -2.42, "rev-vdW-DF2": -2.01, "RPBE": -1.15}, "agreement": "The 3 methods with dispersion agree on the sign, and span 0.41 eV, or 18% of r²SCAN+rVV10's value. RPBE, without dispersion, has the same sign as r²SCAN+rVV10."}], "states": {"about": "All of these are r²SCAN+rVV10's, unless a key names another method. An atom's number is its place in the cell, and a bonded neighbour is any atom within about 1.3 times the sum of the covalent radii. A slab's gap and edges are those of the whole thin slab at its k-points, surface states and underside included, so they aren't the material's own. The dipole is the whole cell's, and is positive where its positive end is on top. Numbers differ from state to state. Positions are those of the reacting atom, its ligands and their bonded neighbours, or of the atoms around a vacancy, with the vacuum along +z.", "each": [{"state": "the starting surface", "formula": "Sn₄₈O₉₆", "bonded_neighbours_Å": {"Sn116": "O104 1.98, O127 2.05, O128 2.05, O134 2.05, O133 2.05"}, "bonds_that_tie_it_to_the_surface_Å": {"Sn116": [1.98, 2.05, 2.05, 2.05, 2.05]}, "bader_charges_e": {"Sn116": 2.53}, "gap_eV": {"r²SCAN+rVV10": 1.44, "HSE06-D3(BJ)": 2.43}, "band_edges_from_the_vacuum_eV": {"r²SCAN+rVV10": {"highest_filled": -7.84, "lowest_empty": -6.4}, "HSE06-D3(BJ)": {"highest_filled": -8.65, "lowest_empty": -6.22}}, "dipole_e_Å": -0.02, "positions_Å": "O104 12.41 4.58 15.33; Sn116 12.40 4.58 17.31; O127 10.38 4.69 17.60; O128 13.00 6.52 17.60; O133 11.81 2.64 17.60; O134 14.43 4.48 17.60"}, {"state": "the surface with 1 SCH₃ on its Sn atom and 1 H on its O atoms", "formula": "Sn₄₈CH₄SO₉₆", "other_starts_relaxed_by_dft_lie_higher_by_eV": [0.28, 0.35, 0.37], "bonded_neighbours_Å": {"Sn116": "O128 2.08, O127 2.09, O104 2.11, O133 2.12, O134 2.12, S146 2.46", "H145": "O140 0.99"}, "bonds_that_tie_it_to_the_surface_Å": {"Sn116": [2.08, 2.09, 2.11, 2.12, 2.12]}, "ligands'_bonds_to_metal_atoms_Å": ["SCH₃: S146–Sn116 2.46"], "rise_from_its_starting_place_Å": 0.23, "bader_charges_e": {"Sn116": 2.4, "S146": -0.44, "sum over the ligands": -0.39}, "gap_eV": {"r²SCAN+rVV10": 0.65, "HSE06-D3(BJ)": 1.38}, "band_edges_from_the_vacuum_eV": {"r²SCAN+rVV10": {"highest_filled": -6.65, "lowest_empty": -6.0}, "HSE06-D3(BJ)": {"highest_filled": -7.2, "lowest_empty": -5.82}}, "dipole_e_Å": 0.24, "positions_Å": "O104 12.40 4.58 15.44; Sn116 12.40 4.59 17.55; O127 10.32 4.66 17.50; O128 13.05 6.57 17.51; O133 11.78 2.56 17.48; O134 14.52 4.48 17.42; O140 14.30 1.87 18.89; H145 13.84 2.53 19.47; S146 12.54 4.27 19.98; C147 13.66 5.60 20.50; H148 13.25 6.58 20.23; H149 13.72 5.54 21.59; H150 14.66 5.46 20.10"}, {"state": "CH₃SH", "formula": "CH₄S", "bonded_neighbours_Å": {"H1": "S2 1.34"}, "bader_charges_e": {"H1": -0.06, "S2": 0.02}}]}, "run_times": ["r²SCAN+rVV10 relaxation in our DFT code, with the learned potential PET-MAD choosing the steps, 5 runs (144 to 150 atoms): 77 to 257 s each on 16 vCPUs (AMD EPYC, Intel Xeon).", "r²SCAN+rVV10 single point in our DFT code, with a search for lower electronic states, 5 runs (144 to 150 atoms): 75 to 537 s each on 16 vCPUs (AMD EPYC, Intel Xeon).", "search for low forms with the learned potential PET-MAD and D3(BJ), 4 runs (147 to 150 atoms): 1,362 to 3,445 s each on 16 vCPUs (AMD EPYC, Intel Xeon).", "search for low forms with the learned potential PET-MAD and D3(BJ) (144 atoms): 1,638 s on 32 vCPUs (Intel Xeon).", "rev-vdW-DF2 single point in our DFT code, with a search for lower electronic states, 2 runs (144 to 150 atoms): 55 to 194 s each on 16 vCPUs (AMD EPYC, Intel Xeon).", "RPBE single point in our DFT code, with a search for lower electronic states, 2 runs (144 to 150 atoms): 53 to 150 s each on 16 vCPUs (AMD EPYC, Intel Xeon).", "HSE06-D3(BJ) single point in our DFT code, with a search for lower electronic states (144 atoms): 14 s on one H200.", "ωB97M-V single point in our DFT code, with a search for lower electronic states (144 atoms): 31 s on one H200.", "HSE06-D3(BJ) single point in our DFT code, with a search for lower electronic states (150 atoms): 25 s on one H100.", "search for a molecule's low forms with the learned potential OrbMol-v2 (6 atoms): 11 s on 8 vCPUs (AMD EPYC).", "r²SCAN+rVV10 relaxation of a molecule in our DFT code, with the learned potential OrbMol-v2 choosing the steps (6 atoms): 18 s on 16 vCPUs (AMD EPYC).", "r²SCAN+rVV10 single point of a molecule in our DFT code, with a search for lower electronic states (6 atoms): 41 s on 8 vCPUs (AMD EPYC).", "rev-vdW-DF2 single point of a molecule in our DFT code, with a search for lower electronic states (6 atoms): 25 s on 8 vCPUs (AMD EPYC).", "RPBE single point of a molecule in our DFT code, with a search for lower electronic states (6 atoms): 13 s on 8 vCPUs (AMD EPYC).", "HSE06-D3(BJ) single point of a molecule in our DFT code, with a search for lower electronic states (6 atoms): 25 s on 8 vCPUs (AMD EPYC).", "ωB97M-V single point of a molecule in our DFT code, with a search for lower electronic states (6 atoms): 85 s on 8 vCPUs (AMD EPYC)."]}